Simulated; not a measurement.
{"property": "core-level binding energies and their shifts (XPS)", "surface": "TiN(111), with a full layer of O in the places of the next N, and H on one O in three", "species": "GaEt3 (triethylgallium), adsorbed whole. Its Ga is bonded to 1 O of the surface.", "structure_from": "r²SCAN+rVV10 in our DFT code relaxed it, after a search with a learned potential. It's the lowest structure found in which the adsorbate stays whole, and its reactions, which may lead lower, weren't searched for. In that functional it lies at -1.21 eV from the clean slab and the free adsorbate.", "series": ["Core levels after adsorption of GaEt3 on the metals, nitrides and oxides that meet in selective deposition, changing the surface", "Core levels after adsorption of GaEt3 on TiN(111), changing how the surface is ended"], "slab": "The slab was cut from the bulk crystal, with 7 atomic layers, of which 4 are Ti. The lowest 3 are held at the bulk's places. A held layer of O covers its back. Here its cell has 48 Ti, 36 N, 24 O, 19 H, Ga and 6 C in all, on 0.93 nm², which makes 1.08 of the added species per nm². The full, ordered layer is an idealised ending.", "definition": "A binding energy is the energy that takes one electron out of that atom's core shell, with the other electrons relaxed and the nuclei held, as in the main line of an X-ray photoelectron spectrum (XPS). It counts from the Fermi level. For a shift from a gas, the clean face's work function is added. A shift is this line less the other, so that a positive one is a higher binding energy. Its initial-state part is the change in the depth of the shell's Kohn–Sham level without a hole, and its final-state part is the rest, which is negative where the hole is better screened. Satellites, multiplets and vibrations are left out.", "method": "Plane-wave PAW DFT in VASP 6.6.1, in r²SCAN, RPBE and PBEsol, all on that one structure, with a cutoff of 450 eV, real-space projectors, Gaussian smearing of 0.15 eV, a shifted 3×3 mesh, and the Coulomb kernel cut off across the vacuum. The PAW files are Ti_sv, N_GW, O, H, Ga_d and C. Each energy is the difference of two self-consistent total energies, with and without the hole (ΔSCF). The hole is spherical and has no spin, and the rest of the core is frozen. The runs have no spin. The electron goes to the Fermi level. Our own classical correction, for a charge and its mirror image with the calculated dipole, takes out the repulsion of the hole's periodic images. Charges are Bader's, from critic2, and count the hole's own. They're only a rough guide to a shift, since a hole makes its atom's basin swell, and the border between two atoms of one element moves easily. So a species' gain of Bader electrons overstates what the hole draws from the slab, most of all where its atom is bonded to the surface. A bond here is a distance within about 0.4 Å of the sum of two covalent radii.", "scale": "The calculation gives only differences, so each functional is made to match one measured line of each element, which no shift depends on: Ga 2p3/2 at 1116.4 eV from the Fermi level in gallium (as given by the X-Ray Data Booklet); C 1s at 290.84 eV in CH4 gas (as given by Wang and Chong, 2025); O 1s at 539.9 eV in H2O gas (as given by Ozaki et al., 2016); N 1s at 405.52 eV in NH3 gas (as given by Jana and Herbert, 2023); Ti 2p3/2 at 453.8 eV from the Fermi level in titanium (as given by the X-Ray Data Booklet).", "known_errors": "Our lab check was on faces of metals, clean and with atoms or small molecules. r²SCAN missed 19 measured shifts of the substrate's own top atoms by 0.07 eV on average, or 20% of their mean size (RPBE by 0.06 eV and PBEsol by 0.06 eV), and by 0.1 at most, and had the right sign in 15 of the 15 of 0.2 eV or more. It missed 34 binding energies by 0.20 eV on average, or 0.05% (RPBE by 0.26 eV and PBEsol by 0.27 eV), and by 0.7 at most. In a change of those from one species or surface to another it missed by 0.29 eV, or 23% of the changes' mean size. That met our own marks. It had no case like this one, with such a species on this sort of substrate, so these values' errors may be larger. The scale of Ga and Ti is set in a metallic crystal, and carries over to other materials less well. On such scales r²SCAN's binding energies of gases were off from measurements by -0.1 to +0.1 eV for Sn, -1.2 to -0.3 eV for Ti, -1.1 to -0.3 eV for Cr, +0.3 to +0.4 eV for Fe and +0.2 to +0.9 eV for Co (at most 0.3%), and no other element was tested. A distance between such a line and another element's has that error too, and shifts between like compounds should be surer. On the molecules by which we chose the PAW files, r²SCAN's shifts differed on average from those of all-electron PySCF, whose whole core relaxes, by 0.04 eV for Ga (2%; 4 molecules; 0.29 eV in the final-state part alone), 0.05 eV for C (1%; 10 molecules; 0.03 eV in the final-state part alone), 0.03 eV for O (2%; 8 molecules; 0.05 eV in the final-state part alone), 0.04 eV for N (1%; 8 molecules; 0.02 eV in the final-state part alone) and 0.09 eV for Ti (3%; 3 molecules; 0.10 eV in the final-state part alone). In tests on Al, Cu or Ru, a line moved by 0.02 eV on average and 0.07 at most with the holes twice as far apart, at the same coverage (6 holes, in PBEsol); by 0.01 eV on average and 0.02 at most with a finer k-mesh (6 holes, in PBEsol); by 0.04 eV on average and 0.14 at most with a cutoff of 600 eV and exact projectors (6 holes, in r²SCAN). At the top of a tall species the holes' distance moved one by 0.11 eV. No thicker slab of a metal was tested. No shift of a surface species from a free molecule was checked against measurements, and such a one also has the error of the face's vacuum level. The lines are for this coverage, and include the field of the species in the other cells. In three PBEsol tests outside metals, a quarter of the coverage moved a line by 0.14 to 0.37 eV, or 14 to 27% of the species' change to the vacuum level. A line also depends on its structure: bonds 0.02 Å shorter moved one molecule's Hf 4f by 0.22 eV.", "substrate": {"about": "Its own lines are of a hole in a supercell of 128 atoms of the bulk crystal, at the slab's calculated lattice. The scales' crystals have lattices of their own, so even a pure metal's line can differ a little from the one that sets its scale.", "binding_energy_eV": {"Ti 2p3/2": {"r²SCAN": 454.73, "RPBE": 454.75, "PBEsol": 454.76}, "N 1s": {"r²SCAN": 397.22, "RPBE": 397.22, "PBEsol": 397.43}}, "clean_face's_work_function_eV": {"r²SCAN": 3.48, "RPBE": 3.35, "PBEsol": 3.56}, "work_function_with_the_species_in_r²SCAN_eV": 4.17}, "lines": [{"line": "Ga 2p3/2", "atom": "Ga1", "which_is": "Ga in GaEt3, bonded to 3 C, and to O of the surface", "atoms_like_it_with_itself": 1, "bond_lengths_ang": {"C": [2.0, 2.0, 2.01], "surface O": [2.15]}, "height_over_the_clean_face's_outermost_heavy_atom_ang": 2.1, "doubt": "With a hole in every cell the work function is under 2 eV, so the species probably draws too many electrons. In one such test, putting the holes twice as far apart cut those by 30%, and the line by 0.11 eV.", "binding_energy_eV": {"r²SCAN": 1116.66, "RPBE": 1116.55, "PBEsol": 1116.48}, "shifts": [{"from": "free GaEt3's Ga bonded to 3 C", "eV": {"r²SCAN": -2.63, "RPBE": -2.71, "PBEsol": -2.63}, "initial-state_part_in_r²SCAN_eV": -1.12, "final-state_part_in_r²SCAN_eV": -1.51}], "in_r²SCAN": {"bader_charge_without_and_with_the_hole_e": [1.32, 1.58], "species'_gain_of_bader_electrons_with_the_hole": 0.35, "correction_for_the_hole's_images_already_included_eV": -0.2}}, {"line": "C 1s", "atom": "C2", "which_is": "C in GaEt3, bonded to 2 H, C and Ga", "atoms_like_it_with_itself": 3, "bond_lengths_ang": {"H": [1.1, 1.1], "C": [1.54], "Ga": [2.0]}, "height_over_the_clean_face's_outermost_heavy_atom_ang": 2.8, "doubt": "With a hole in every cell the work function is under 2 eV, so the species probably draws too many electrons. In one such test, putting the holes twice as far apart cut those by 30%, and the line by 0.11 eV.", "binding_energy_eV": {"r²SCAN": 284.08, "RPBE": 284.16, "PBEsol": 284.18}, "shifts": [{"from": "free GaEt3's C bonded to 2 H, C and Ga", "eV": {"r²SCAN": -1.92, "RPBE": -1.93, "PBEsol": -1.88}, "initial-state_part_in_r²SCAN_eV": -0.59, "final-state_part_in_r²SCAN_eV": -1.33}], "in_r²SCAN": {"bader_charge_without_and_with_the_hole_e": [-0.36, -1.14], "species'_gain_of_bader_electrons_with_the_hole": 0.22, "correction_for_the_hole's_images_already_included_eV": -0.32}}, {"line": "C 1s", "atom": "C3", "which_is": "C in GaEt3, bonded to 3 H and C", "atoms_like_it_with_itself": 3, "bond_lengths_ang": {"H": [1.09, 1.09, 1.09], "C": [1.54]}, "height_over_the_clean_face's_outermost_heavy_atom_ang": 2.9, "doubt": "With a hole in every cell the work function is under 2 eV, so the species probably draws too many electrons. In one such test, putting the holes twice as far apart cut those by 30%, and the line by 0.11 eV.", "binding_energy_eV": {"r²SCAN": 284.96, "RPBE": 285.05, "PBEsol": 284.97}, "shifts": [{"from": "free GaEt3's C bonded to 3 H and C", "eV": {"r²SCAN": -1.88, "RPBE": -1.87, "PBEsol": -1.82}, "initial-state_part_in_r²SCAN_eV": -0.59, "final-state_part_in_r²SCAN_eV": -1.29}], "in_r²SCAN": {"bader_charge_without_and_with_the_hole_e": [-0.04, -1.08], "species'_gain_of_bader_electrons_with_the_hole": 0.21, "range_of_the_like_atoms'_initial-state_shifts_from_this_one_eV": [-0.04, 0.06], "correction_for_the_hole's_images_already_included_eV": -0.33}}, {"line": "O 1s", "atom": "O4", "which_is": "surface O bonded to 3 Ti, and to Ga of the species", "atoms_like_it_with_itself": 1, "bond_lengths_ang": {"Ti": [2.04, 2.04, 2.05], "species Ga": [2.15]}, "height_over_the_clean_face's_outermost_heavy_atom_ang": 0.0, "binding_energy_eV": {"r²SCAN": 530.56, "RPBE": 530.44, "PBEsol": 530.66}, "in_r²SCAN": {"bader_charge_without_and_with_the_hole_e": [-1.29, -0.85], "correction_for_the_hole's_images_already_included_eV": -0.02}}], "agreement_of_the_functionals": {"shifts_whose_sign_they_agree_on": 3, "shifts_whose_sign_they_disagree_on": 0, "their_mean_span": "0.07 eV, or 3% of the shifts' mean size"}, "clean_face's_top_atoms'_binding_energies_in_r²SCAN_eV": ["O bonded to H and 3 Ti, 0.0 Å deep: 532.67", "O bonded to 3 Ti, 0.1 Å deep: 530.14"], "structure": {"about": "In Å, with z along the outward normal. The atoms with lines are numbered, and the rest of the species and the slab's nearest atoms follow.", "cell_ang": [[10.347, 0.0, 0.0], [-5.174, 8.961, 0.0], [0.0, 0.0, 25.0]], "atoms": ["Ga1 0.00 0.00 0.00", "C2 -1.62 -0.99 0.65", "C3 -2.93 -0.21 0.75", "O4 -0.04 0.07 -2.14", "H -3.74 -0.80 1.21", "H -2.79 0.68 1.37", "H -3.30 0.16 -0.21", "H -1.74 -1.98 0.19", "H -1.30 -1.26 1.67", "C -0.04 2.02 2.08", "C -0.05 1.92 0.54", "H 0.89 1.62 2.49", "H -0.12 3.05 2.43", "H -0.86 1.46 2.52", "H -0.96 2.40 0.17", "H 0.84 2.46 0.16", "C 1.67 -2.44 0.74", "C 1.67 -0.91 0.64", "H 0.80 -2.78 1.30", "H 1.62 -2.93 -0.24", "H 2.56 -2.82 1.24", "H 2.61 -0.51 0.22", "H 1.71 -0.50 1.66", "H 2.47 -1.35 -1.22", "H -2.56 -1.40 -1.21", "H -0.05 3.03 -1.21", "Ti 0.75 -1.42 -3.29", "Ti -1.73 0.15 -3.28", "Ti 0.86 1.52 -3.28", "O 2.55 -1.41 -2.18", "O -0.04 3.08 -2.18", "O -2.63 -1.42 -2.18", "O -2.62 1.58 -2.26", "O -0.05 -2.90 -2.26", "O 2.54 -4.40 -2.27", "O -5.21 0.08 -2.27", "N -0.91 -1.41 -4.46", "N 1.69 0.08 -4.46", "N -0.90 1.58 -4.46", "O 2.55 1.57 -2.26", "Ti 0.86 -4.32 -3.27", "Ti -4.30 1.51 -3.28", "H -5.21 3.07 -1.18", "Ti -0.04 0.08 -5.69", "Ti 3.45 -2.97 -3.28", "O 2.55 4.56 -2.26"]}, "run_times": ["the ground state of a slab in VASP, in PBEsol and then RPBE and then r²SCAN (134 atoms): 4,278 s on 16 vCPUs (AMD EPYC).", "a core hole of a slab in VASP, in PBEsol and then RPBE and then r²SCAN, 4 runs (134 atoms): 3,249 to 5,229 s each on 16 vCPUs (AMD EPYC)."]}